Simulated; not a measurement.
{"formula": "AlPO4", "space_group": "P6_222", "property": "surface energy and band edges", "of": {"face": "(1 0 -1 1)", "terminations": ["half a plane of Al, with O at 0.57 Å beneath it as cut", "half a plane of Al, with O at 0.57 Å beneath it as cut"]}, "method": {"name": "r²SCAN on a slab", "program": "dft"}, "notes": ["The cut leaves half of one plane on each side, and a face that ends in a whole plane can have very different values.", "The cut breaks 6.4 Al–O (1.73 Å) bonds per nm², for the two new faces together.", "The slab's two sides end in the same planes, but their atoms may lie differently, so its energy and stress are their means, and any pair of numbers has one for each.", "The slab is bare and stoichiometric. A learned potential (PET-OMat) chose its cut and starting positions, from which r²SCAN relaxed it, with its middle held.", "The remaining notes are on the crystal's structure and ground state.", "A real form can lie above another if it is made at high pressure or temperature. DFT can also misrank two forms, as r²SCAN puts rutile above anatase, and hcp Co above bcc.", "The gap in r²SCAN is typically 20 to 30% too narrow, by our tests."], "caution": "Some of these results are doubtful; see the notes after them.", "values": {"mean_surface_energy_J_per_m2": null, "ionisation_energy_eV": null, "electron_affinity_eV": null}, "structure": {"cell": {"a": 5.122, "c": 11.27}, "sites": [["Al", "3c", 0.5, 0, 0], ["P", "3d", 0.5, 0, 0.5], ["O", "12k", 0.1939, 0.4203, 0.2441]], "relaxed_in": "r²SCAN", "starting_structure": "a measured one from the Crystallography Open Database", "slab": {"atoms": 180, "thickness_A": 20.6, "surface_cell": {"a": 10.24, "b": 12.38, "gamma": 78.1}}}, "ground_state": {"method": "r²SCAN", "program": "dft", "energy_above_hull_meV_per_atom": 14, "magnetic_order": "none"}, "notes_on_the_results": {"notes": ["More than 3.5 Å below the face, neighbouring atoms move 0.5 Å against each other as the slab relaxes, so it may no longer be a piece of this crystal. So its figures are unreliable, and none is given as a value.", "The remaining notes are on the crystal's structure and ground state.", "Its volume ends 5% larger than in the measured structure from which it began, which is beyond the usual error.", "The crystal lies 14 meV per atom above another structure of this formula, a measured one (COD 9010367) in space group P3_121."], "on_the_method": {"known_error": "None applies, since it gives no value."}}, "run_times": {"this_property": ["The learned potential PET-OMat, first guess at the structure, which DFT may not use (18 atoms): 9 s on 4 vCPUs (AMD EPYC).", "The learned potential PET-OMat, screening and relaxations of candidate slabs, 3 runs (at most 128 atoms): from 12 min to 18 min (both of those: 1 face) on 16 vCPUs, summing to 48 min.", "r²SCAN relaxation in a fixed cell, 8 runs (cell with vacuum): from 51 s (54 atoms, 8 k-points, 7 steps) to 4.3 min (180 atoms, 4 k-points, 12 steps) on 16 vCPUs (AMD EPYC), summing to 16 min.", "r²SCAN single point, 12 runs: from 21 s (108 atoms, 2 k-points, cell with vacuum) to 11 min (180 atoms, 30 k-points, cell with vacuum) on 16 vCPUs (AMD EPYC), summing to 21 min.", "r²SCAN single point, 5 runs: from 24 s (36 atoms, 24 k-points) to 98 s (54 atoms, 3 k-points, cell with vacuum) on 4 vCPUs, summing to 4.2 min.", "r²SCAN single point with band energies, 4 runs (cell with vacuum): from 87 s (90 atoms, 8 k-points, bands at 18 k-points) to 3.1 min (180 atoms, 4 k-points, bands at 14 k-points) on 16 vCPUs (AMD EPYC), summing to 9.4 min.", "r²SCAN single point with band energies (18 atoms, 32 k-points, bands at 1 k-point): 10 s on 4 vCPUs (AMD EPYC).", "HSE06 single point with band energies (18 atoms, 32 k-points, bands at 2 k-points): 20 s on 16 vCPUs (Intel Xeon).", "HSE06 single point, 2 runs (cell with vacuum): 6.7 min (54 atoms, 3 k-points) and 22 min (108 atoms, 2 k-points) on 16 vCPUs (AMD EPYC).", "Together these used 33 vCPU-hours.", "These runs were for 4 cuts of its faces together."]}}